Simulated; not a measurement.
{"formula": "BaCuSeF", "space_group": "P4/nmm", "property": "point defect", "of": {"defect": "Pm on Cu's site"}, "method": {"name": "HSE06 supercell at one k-point, with the atoms held where r²SCAN left them after a search in PBEsol, and corrected for its size, with the 4f electrons of Pm held in the core, as many as Pm³⁺ has", "program": "VASP 6.6.1, with our DFT code for the band gap and the permittivities, and pydefect 0.10.1 for the correction", "known_error": "This sort of defect wasn't checked systematically, but donors' levels deeper than 0.1 eV were 0.3 eV from measured ones on average, and anion vacancies' 0.5 eV; any level at which the 4f shell of Pm gains or loses an electron is missing, and so is any charge that needs one."}, "notes": ["Charges from +2 to −4 were calculated, in a supercell of 64 atoms whose images lie 11.9 Å apart. There, at one mean-value k-point, away from Γ, VASP relaxed 30 defect structures with PBEsol, and then, with r²SCAN, the best at each charge that the defect held. A relaxation stops, often at its first step in the second functional, once it is predicted to gain under 4 meV more in the first or 8 meV in the second, and that gain is counted. One that runs out of steps may have up to 50 meV left. The size correction (after Kumagai and Oba) uses a static permittivity of 12.3 to 13.3 by axis.", "Only the nearest neighbours are listed, so longer bonds may be left out.", "The remaining notes are on the crystal's structure and ground state.", "r²SCAN puts Cu's and Ag's filled d levels too high, so such a compound's gap is typically 0.6 to 1.1 eV too narrow, and can close."], "caution": "Some of these results are doubtful; see the notes after them.", "values": {"host_band_gap_eV": 2.55, "stable_charges": [2, 1, 0, -1, -2], "transition_levels": [{"charges": "+2/+1", "above_valence_band_eV": 1.52, "below_conduction_band_eV": 1.03}, {"charges": "+1/0", "above_valence_band_eV": 1.94, "below_conduction_band_eV": 0.61}, {"charges": "0/-1", "above_valence_band_eV": 2.14, "below_conduction_band_eV": 0.4}, {"charges": "-1/-2", "above_valence_band_eV": 2.32, "below_conduction_band_eV": 0.23}]}, "structure": {"origin_choice": 2, "cell": {"a": 4.221, "c": 9.17}, "sites": [["Ba", "2c", 0.25, 0.25, 0.3288], ["Cu", "2a", 0.75, 0.25, 0], ["Se", "2c", 0.25, 0.25, 0.8483], ["F", "2b", 0.75, 0.25, 0.5]], "relaxed_in": "r²SCAN", "starting_structure": "a calculated one from the Materials Project"}, "ground_state": {"method": "r²SCAN", "program": "our DFT code", "energy_above_hull_meV_per_atom": 0, "magnetic_order": "none"}, "notes_on_the_results": {"notes": ["VASP then ran HSE06 on seven of the defect's structures and on the perfect cell, with the atoms held. Those are the states that were stable in r²SCAN or might become so, and the hybrid hasn't tested any other charge. The valence-band top is the perfect cell's highest level, moved by r²SCAN's step from its k-point to the true top, and the gap of 2.5 eV is HSE06's by our DFT code.", "As the Fermi level rises through the gap, the defect's charge goes from +2 to +1, then 0, then −1, then −2. (+2/+1) lies 1.52 eV above the valence-band top and 1.03 eV below the conduction-band bottom. (+1/0) lies 1.94 eV above the valence-band top and 0.61 eV below the conduction-band bottom. (0/−1) lies 2.14 eV above the valence-band top and 0.40 eV below the conduction-band bottom. (−1/−2) lies 2.32 eV above the valence-band top and 0.23 eV below the conduction-band bottom.", "Counting from the valence-band top, the study from r²SCAN's energies, in the same gap, has (+2/+1) at 1.53 eV; (+1/0) at 1.64 eV; (0/−1) at 2.11 eV; (−1/−2) at 2.26 eV.", "At a charge of +2, it has 4 Se at 2.70 Å and 4 Cu at 3.15 to 3.18 Å, where Cu had 4 Se at 2.53 Å and 4 Cu at 2.99 Å. At a charge of +1, with one unpaired electron and 71% of the atoms' spin on one Pm, it has 4 Se at 2.71 to 2.76 Å and 4 Cu at 3.19 Å, where Cu had 4 Se at 2.53 Å and 4 Cu at 2.99 Å. At a charge of 0, it has 4 Se at 2.76 to 2.85 Å and 6 Cu at 2.84 to 3.33 Å, where Cu had 4 Se at 2.53 Å and 4 Cu at 2.99 Å, and lies 0.4 Å off the site, and 2 Cu atoms have moved 0.8 to 0.9 Å towards the defect's site. At a charge of −1, with one unpaired electron, it has 4 Se at 2.78 to 2.88 Å and 6 Cu at 2.91 to 3.33 Å, where Cu had 4 Se at 2.53 Å and 4 Cu at 2.99 Å, and lies 0.4 Å off the site, and 2 Cu atoms have moved 1.1 Å towards the defect's site. At a charge of −2, it has 6 Cu at 2.80 to 3.36 Å, 4 Se at 2.82 to 2.90 Å and 3 Ba at 3.67 to 3.86 Å, where Cu had 4 Se at 2.53 Å, 4 Cu at 2.99 Å and 3 Ba at 3.68 Å, and lies 0.4 Å off the site, and 2 Cu atoms have moved 1.1 Å towards the defect's site.", "The 4f electrons of Pm are held in the core, so any band edge, level or trapping that they would bring is left out. That near the conduction-band bottom, and at so high a charge, (−1/−2) may not lie in the gap at all, given the error of the correction for the cell's size.", "The charges 0 and −1 are stable by 0.10 eV at most, which is within this method's error, so they may not all be stable. HSE06 often makes so wide a gap too narrow, by a few tenths of an eV or, in the widest, by over 2 eV, so levels may lie further from one edge or both than is given, and one just inside the true gap may be missed."]}, "run_times": {"this_property": ["Our DFT code, r²SCAN single point (8 atoms, 64 k-points): 8 s on 4 vCPUs (AMD EPYC).", "Our DFT code, HSE06 single point (8 atoms, 64 k-points): 27 s on 16 vCPUs (AMD EPYC).", "Our DFT code, r²SCAN single point with band energies (8 atoms, 128 k-points, bands at 4 k-points): 11 s on 4 vCPUs (AMD EPYC).", "Our DFT code, r²SCAN DFPT Γ-point phonons, permittivity and Born charges with their ground state (8 atoms, 100 k-points, further k-points of its own for the field's response): 45 s on 16 vCPUs (AMD EPYC).", "pydefect, finite-size charge corrections, 35 runs: 1 to 4 s each on 4 vCPUs, summing to 92 s.", "Its runs, timed or not, include those on the perfect crystal, and the semilocal search for the defect's structures."]}}